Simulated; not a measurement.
{"formula": "HfZr3O8", "space_group": "I-42m", "property": "point defect", "of": {"defect": "Nd on Zr's site", "site": ["Zr", "2b", 0, 0, 0.5]}, "method": {"name": "HSE06 supercell at one k-point, with the atoms relaxed from where r²SCAN left them after a search in PBEsol, and corrected for its size, with r²SCAN's changes of energy in a larger supercell of 144 atoms, with the 4f electrons of Nd held in the core, as many as Nd³⁺ has", "program": "VASP 6.6.1, with our DFT code for the band gap and the permittivities, and pydefect 0.10.1 for the correction", "known_error": "This sort of defect wasn't checked systematically, but donors' levels deeper than 0.1 eV were 0.3 eV from measured ones on average, and anion vacancies' 0.5 eV; any level at which the 4f shell of Nd gains or loses an electron is missing, and so is any charge that needs one; those tests had no larger supercell and no relaxation in the hybrid."}, "notes": ["The 4f electrons of Nd are held in the core, so any band edge, level or trapping that they would bring is left out.", "This Nd has no valence electron left to give once the defect's charge is −1, so at +1 the further holes are on the host's atoms, some of which may have formed a new bond. Only the nearest neighbours are listed, so longer bonds may be left out. An element's sites are numbered in the order in which the structure lists them.", "The remaining notes are on the crystal's structure and ground state.", "The gap in r²SCAN is typically 20 to 30% too narrow, by our tests."], "caution": "Some of these results are doubtful; see the notes after them.", "values": {"host_band_gap_eV": 5.84, "stable_charges": [1, -1], "transition_levels": [{"charges": "+1/-1", "above_valence_band_eV": 1.16, "below_conduction_band_eV": 4.68}]}, "structure": {"cell": {"a": 5.084, "c": 10.444}, "sites": [["Hf", "2a", 0, 0, 0], ["Zr", "2b", 0, 0, 0.5], ["Zr", "4d", 0, 0.5, 0.25], ["O", "8i", 0.2487, 0.2487, 0.098], ["O", "8i", 0.2501, 0.2501, 0.8487]], "relaxed_in": "r²SCAN", "starting_structure": "an ordered model of a disordered alloy, made by putting other elements into a structure from the Materials Project or the Crystallography Open Database and relaxing it with the learned potential PET-OMat"}, "ground_state": {"method": "r²SCAN", "program": "our DFT code", "energy_above_hull_meV_per_atom": 32, "magnetic_order": "none"}, "notes_on_the_results": {"notes": ["Charges from +1 to −1 were calculated, in a supercell of 60 atoms whose images lie 9.6 Å apart. There, at one mean-value k-point, away from Γ, VASP relaxed 23 defect structures with PBEsol, and then, with r²SCAN, the best at each charge that the defect held. A relaxation stops, often at its first step in the second functional, once it is predicted to gain under 4 meV more in the first or 8 meV in the second, and that gain is counted. One that runs out of steps may have up to 50 meV left. The size correction (after Kumagai and Oba) uses a static permittivity of 18 to 86 by axis. Each of two sites of Zr had its own search through the charges. The numbers here are for the site Zr1, on which the defect costs least in r²SCAN, to within 0.05 eV, at a charge of +1.", "VASP then relaxed the perfect cell and three of the defect's structures in HSE06, on the same lattice. The perfect cell's atoms hardly moved. The valence-band top is the perfect cell's highest level, moved by r²SCAN's step from its k-point to the true top. The gap of 5.84 eV is HSE06's by our DFT code on r²SCAN's structure, plus the 0.01 eV by which relaxing widened it at the cell's k-point. These values leave out spin–orbit coupling, which hardly changes the ground state's gap.", "With r²SCAN, VASP also relaxed the states that are stable or nearly so in a larger supercell, of 144 atoms whose images lie 12.0 Å apart, and corrected them likewise. That changed their energies by −0.27 eV at +1, −0.02 eV at 0 and −0.02 eV at −1. HSE06 wasn't run in that cell, and its energies at those charges are given the same changes. A still larger cell might move a level by up to as much again, either way.", "As the Fermi level rises through the gap, the defect's charge goes from +1 to −1. (+1/−1) lies 1.16 eV above the valence-band top and 4.68 eV below the conduction-band bottom. It takes more than one electron at once (negative U), and there the charge 0 lies 0.45 eV higher.", "Counting from the valence-band top, the study from r²SCAN's energies, in HSE06's gap of 5.83 eV on r²SCAN's structure, has (+1/−1) at 0.98 eV.", "At a charge of −1, it has 8 O at 2.30 to 2.45 Å, where Zr had 8 O at 2.07 to 2.39 Å. At a charge of +1, it has 8 O at 2.22 to 2.62 Å, where Zr had 8 O at 2.07 to 2.39 Å, and lies 0.3 Å off the site, and one O atom has moved 1.3 Å off its site.", "The defect's own relaxation in HSE06 gained 0.04 eV at +1, 0.03 eV at 0 and 0.01 eV at −1.", "The following capture's numbers are only for information, and aren't settled, since one of its two states isn't counted as stable. At a charge of 0 the defect can capture an electron from the conduction-band bottom, which frees 5.14 eV. The atoms then move, by 3.4 amu^½ Å in mass-weighted distance, and give 1.68 eV to phonons, so the emission peaks at 3.46 eV. Of that relaxation, 0.37 eV is the correction for the cell's size, mostly for the ions' polarisation beyond it. The motion and its forces are only those within the cell. By the forces that set off that motion, the phonons' mean energy is 57 meV, and so the Huang–Rhys factor is 29. That makes the band 0.73 eV wide at half its height in the cold, and 0.81 eV at 300 K. The two states' parabolas cross 1.8 eV up, which is the classical barrier to capture without light. Any error in HSE06's gap passes into these energies. This capture is at the level (0/−1), 0.70 eV above the valence-band top and 5.14 eV below the conduction-band bottom. That isn't among the levels above, since the state at a charge of 0 misses being stable by 0.45 eV where it comes nearest. In that state, with one unpaired electron and 84% of the atoms' spin on two O, it has 8 O at 2.28 to 2.44 Å, where Zr had 8 O at 2.07 to 2.39 Å.", "The levels on the other site are only for information, and are from r²SCAN's energies in the first supercell, counted from HSE06's valence-band top. On Zr2 it costs 0.15 eV more in mid-gap, and has (+1/0) unsettled at 0.82 eV; (0/−1) at 0.91 eV.", "HSE06 often makes so wide a gap too narrow, by a few tenths of an eV or, in the widest, by over 2 eV, so levels may lie further from one edge or both than is given, and one just inside the true gap may be missed."]}, "run_times": {"this_property": ["Our DFT code, HSE06 single point with band energies (12 atoms, 75 k-points, bands at 7 k-points): 78 s on 16 vCPUs (AMD EPYC).", "Our DFT code, r²SCAN single point with band energies (12 atoms, 147 k-points, bands at 4 k-points): 10 s on 4 vCPUs (AMD EPYC).", "Our DFT code, r²SCAN DFPT Γ-point phonons, permittivity and Born charges with their ground state (12 atoms, 75 k-points, 75-point k-mesh for the density and further k-points of its own for the field's response): 21 s on 16 vCPUs (AMD EPYC).", "pydefect, finite-size charge corrections, 39 runs: 1 to 4 s each on 4 vCPUs (AMD EPYC), summing to 78 s.", "Its runs, timed or not, include those on the perfect crystal, and the semilocal search for the defect's structures."]}}